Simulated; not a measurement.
{"formula": "TaCoGe", "space_group": "F-43m", "property": "spin–orbit splittings at the band edges", "method": {"name": "r²SCAN with spin–orbit coupling", "program": "our DFT code", "known_error": "In our tests on 11 semiconductors with no atom heavier than tellurium, r²SCAN's split-off energies were typically 5% under the measured ones (in Carrier and Wei, arXiv:cond-mat/0403409), while its gaps are usually too narrow, and its spin splittings have had only one test against measurement (Sakano et al., arXiv:1205.3005)."}, "notes": ["The bands, and so the gap, were made self-consistent with spin–orbit coupling, with no atom moved.", "Coordinates of k are in the reciprocal axes of the conventional cell.", "The remaining notes are on the crystal's structure and ground state.", "In an intermetallic compound, boride, carbide or silicide of a transition metal, the gap in r²SCAN can be too wide as well as too narrow."], "values": {"r²SCAN_gap_without_the_coupling_eV": 1.39, "r²SCAN_gap_with_the_coupling_eV": 1.36, "valence_top_at": "near k = (0.51, 0.5, 0.49)", "conduction_bottom_at": "X", "valence_spin_splitting_meV": 5, "valence_spin_splitting_coefficient_α_eV_Å": 0.13, "conduction_spin_splitting_meV": 0, "conduction_spin_splitting_coefficient_α_eV_Å": "under 0.05"}, "structure": {"cell": {"a": 5.663}, "sites": [["Ta", "4a", 0, 0, 0], ["Co", "4c", 0.25, 0.25, 0.25], ["Ge", "4b", 0.5, 0.5, 0.5]], "relaxed_in": "r²SCAN", "starting_structure": "a calculated one from the Alexandria database"}, "ground_state": {"method": "r²SCAN", "program": "our DFT code", "energy_above_hull_meV_per_atom": 0, "magnetic_order": "none"}, "repeats": [{"of": "a study of the band edges with spin–orbit coupling", "report": ["VASP calculated the crystal again in r²SCAN with spin–orbit coupling, self-consistently and with no atom moved. VASP's levels were taken at the k-points of our DFT code's edges. The bands without the coupling are our DFT code's, and so is the finding of which levels have opposed spins.", "Band gap with the coupling: 1.36 eV, indirect, from a point near k = (0.51, 0.5, 0.49) to X. Here k is in the reciprocal axes of the conventional cell.", "Without the coupling, neither edge is a threefold level that lies clear of the other bands, so no split-off energy is given.", "Spins at the valence edge: the band's two branches lie 5.5 meV apart. The edge lies 0.022 Å⁻¹ from L, where time reversal makes them meet, and 1.0 meV higher than the band there. Near L they part by 2αk, with a linear coefficient α of 0.14 eV Å across [1 1 1] and next to nothing along it.", "Spins at the conduction edge: the band's two branches lie within 1 meV of each other. Near X they have no splitting that is linear in k, or one with a coefficient under 0.05 eV Å. The fit gives about 0.037, which is too small for this tool to resolve."]}], "notes_on_the_results": {"notes": ["Without the coupling, neither edge is a threefold level that lies clear of the other bands, so no split-off energy is given.", "Spins at the valence edge: the band's two branches lie 5.5 meV apart. The edge lies 0.022 Å⁻¹ from L, where time reversal makes them meet, and under 1 meV higher than the band there. Near L they part by 2αk, with a linear coefficient α of 0.13 eV Å across [1 1 1] and next to nothing along it. The two branches carry next to no spin.", "Spins at the conduction edge: the band's two branches lie within 1 meV of each other. Near X they have no splitting that is linear in k, or one with a coefficient under 0.05 eV Å. The fit gives about 0.034, which is too small to be resolved here."]}, "run_times": {"this_property": ["Our DFT code, r²SCAN+SOC single point with band energies (3 atoms, 6×6×6 k-mesh, with a search for the band edges over many further k-points): 8 s on 4 vCPUs (AMD EPYC)."]}}